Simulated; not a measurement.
{"formula": "CaNbVO6", "space_group": "P-31c", "property": "refractive index and optical absorption", "method": {"name": "r²SCAN by independent particles, moved to HSE06's gap, without excitons, local fields, phonons or spin–orbit coupling", "program": "dft", "known_error": "In our tests on 54 crystals with direct gaps over 1.2 eV, it missed the refractive index measured below the gap by 3% on average, while Abbe numbers were about a quarter too high, and absorption near the edge was often only half the measured."}, "notes": ["The onsets share the error of HSE06's gap. In our tests on 25 oxides of early transition metals to which it gave 2 to 4 eV, HSE06 missed the measured gap, mostly an edge of absorption, by 0.4 eV on average, and was usually too wide.", "The remaining notes are on the crystal's structure and ground state.", "In our tests on thirteen oxides of pentavalent V, the gap in r²SCAN was from 13% narrower than the measured one to 30% wider, and more often wider."], "values": {"refractive_index_at_long_wavelengths": 2.26, "electronic_permittivity": 5.11, "refractive_index_at_589_nm": 2.38, "refractive_index_at_589_nm_by_polarisation": {"across c": 2.47, "along c": 2.19}, "birefringence_at_long_wavelengths": 0.228, "birefringence_at_589_nm": 0.278, "abbe_number": 13, "onset_of_direct_absorption_at_1_per_μm_eV": 3.68, "onset_above_band_gap_eV": 0.1, "onset_of_direct_absorption_at_10_per_μm_eV": 3.73, "direct_absorption_at_589_nm_per_μm": 0, "efficiency_of_an_ideal_solar_cell_0.5_μm_thick_by_direct_absorption_percent": 0.6}, "structure": {"cell": {"a": 5.1, "c": 9.973}, "sites": [["Ca", "2b", 0, 0, 0], ["Nb", "2c", "1/3", "2/3", 0.25], ["V", "2d", "2/3", "1/3", 0.25], ["O", "12i", 0.0154, 0.3804, 0.644]], "relaxed_in": "r²SCAN", "starting_structure": "a calculated one from the Alexandria database"}, "ground_state": {"method": "r²SCAN", "program": "dft", "energy_above_hull_meV_per_atom": 85, "magnetic_order": "none"}, "notes_on_the_results": {"notes": ["Every transition is moved up by 1.15 eV, which makes the least direct gap 3.68 eV, as in HSE06. The band gap in HSE06 is 3.58 eV, and without phonons nothing is absorbed between the two.", "The transition across r²SCAN's least direct gap, at Γ, is weak: its Kane energy 2|p|²/m is 0.69 eV, as a mean over polarisations (1.0 across c and 0.00 along c). That is summed over the 2 transitions within about 0.03 eV of the lowest. The first transition at that point whose mean Kane energy is 1 eV or more lies 0.48 eV higher. But absorption is strong just above that gap, so the transition across the least direct gap doesn't describe the edge.", "The polarisations' onsets lie close together: their spread, from where one reaches 1 per μm to where all do, is 0.06 eV.", "Up to 11 eV, the mean ε₂, smoothed by 0.1 eV, has peaks of 8.2 at 4.1 eV, 5.9 at 6.4 eV, 7.3 at 7.5 eV and 4.8 at 9.6 eV."]}, "run_times": {"this_property": ["HSE06 single point with band energies (18 atoms, 48 k-points, bands at 4 k-points): 26 s on 16 vCPUs (AMD EPYC).", "r²SCAN single point with independent-particle optics (18 atoms, 75 k-points, 153 bands, k·p interpolation between the k-points): 55 s on 4 vCPUs (AMD EPYC).", "r²SCAN single point with independent-particle optics (18 atoms, 75 k-points, 1 k-point for the optics, 58 empty bands): 15 s on 4 vCPUs (AMD EPYC).", "Together these used 12 vCPU-minutes."]}}